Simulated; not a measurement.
{"film": "amorphous In–Ga–Zn oxide (In:Ga:Zn = 4:2:3)", "defect": "one added H", "method": "Plane-wave PAW DFT in VASP 6.6.1, with the potentials In_d, Ga_d_GW, Zn, O and H, at 450 eV, in a periodic amorphous cell of about 72 metal atoms, made self-consistent at the one k-point (¼, ¼, ¼). Each run begins with a rough one in PBEsol, which in a charged cell gives a BRMIX warning, as it starts from neutral atoms. Every run is a single point at a structure that r²SCAN relaxed in our DFT code, in a cell that a learned potential had quenched. A defect's structure is a minimum from a search about one site. It needn't be the lowest there, nor its charge the stable one. The cell has one defect for about 100 O, and a uniform background cancels any charge. Its O are matched to the perfect film's by the least movement, which also names any vacant site, and a distance from the defect is from the nearest of that site and its H. r²SCAN and LAK are meta-GGAs, and HSE06 is a screened hybrid. A shift is a core electron's binding energy, as XPS sees it, less its element's mean in the perfect cell. An initial-state shift has no hole, and is that of the depth of r²SCAN's 1s level, for the metals too. A shift with the hole comes from the cost in total energy of taking an electron from one atom's O 1s, In 3d, Ga 2p or Zn 2p shell and out of the cell, while the valence electrons relax, without spin, and the atoms and the other core electrons are held. That cost less the 1s level's depth is set against its mean over eight O, or two atoms of that metal, drawn at random from the perfect cell, and the difference is added to the initial-state shift. A defect's cell is aligned with the perfect one on the levels of the half of the atoms that lie furthest from the defect. The atoms described are any hydroxyl's O, the nearest metal to any H on metal and, where electrons are trapped, the nearby metal or pair of metals whose spheres gain most s electrons in r²SCAN. Beside an H, those must also match the metals that hold the electrons in our DFT code. If that leaves no O or no metal, the most changed one is added, which is that within 4 Å whose 1s level the defect moves most, up or down. In, Ga and Zn count as bonded to O within 2.65, 2.35 and 2.5 Å, and to H within 2.45, 2.2 and 2.25, and H to O within 1.3.", "film's_making": "The film is modelled by 6 cubic, periodic and stoichiometric cells of 168 atoms, with no surface and no hydrogen of their own. A learned potential cooled each from a melt, at 10 K/ps from 1,900 to 700 K, at no pressure. 2 more of this film's cells were dropped for beginning to crystallise. r²SCAN relaxed the cells to zero pressure, though a cube keeps a shear stress of about 1 GPa, and aged them: it put a vacancy (neutral, and +2) or a proton at each O, or a hydride beside each metal atom, relaxed, undid that and relaxed again, and kept any form that was over 0.04 eV lower with no O–O or metal–metal bond. A wider search can still find lower ones. A sputtered or ALD film isn't made so, and its structure may differ.", "known_errors": "An initial-state shift can have the wrong sign beside a defect: in our first 450 or so defects, r²SCAN's hole added 0.4 to 1.0 eV at a hydroxyl, and took 0.3 to 1.0 eV from a metal with trapped electrons, 0.2 ± 0.1 from a hydride's metal and 0.1 ± 0.2 from an O beside a vacancy. Beside a charged defect that was alone, with no free carriers, the shifts would be roughly 0.2 eV higher for each positive charge and lower for each negative one, which can be 100% of them, and that isn't added. The few drawn atoms leave the zero of the shifts with a hole unsure by about 0.04 eV, or 8% of a shift of 0.5 eV. In five defects' cells, a cutoff of 600 eV or four k-points moved r²SCAN's shifts by at most 0.01 eV, or 2% of their mean size. Between gases, such shifts were within about 5% of those of PySCF with all electrons, though each metal had only two or three gases. No larger cell was tried, and no second code has repeated a film.", "lab_check": "Against hydroxyls' measured O 1s shifts in eight crystalline hydroxides and oxyhydroxides, r²SCAN's were 14% (0.16 eV) off on average, mostly too small, which passes our bar of 25%. LAK's and HSE06's were 12% off. In amorphous InGaZnO₄, ZnGa₂O₄ and ZnAl₂O₄, seven separations of O 1s from a metal's line, less the same in that metal's own oxide, were 92% (0.23 eV) off in r²SCAN, which misses that bar, though the sources themselves scatter by 0.1 to 0.3 eV. The shifts of metal–metal bonds in GaSe and InSe had the right sign and were 33% too small, but are too few for a test. No shift at a vacancy or a hydride was checked.", "series": "XPS shifts: added H atoms in amorphous In–Ga–Zn oxide (In:Ga:Zn = 4:2:3)", "cell": {"name": "cell 6, site 97", "atoms_with_no_defect": "In32 Ga16 Zn24 O96", "side_Å": 13.03, "film's_density_g/cm³": 6.04}, "charge": "−1", "hydrogen_is": "H on metal", "atoms_within_4_Å_of_the_defect_or_described_below,_by_their_numbers_in_this_cell,_xyz_in_Å": "H 168: 0.00 0.00 0.00; In 6: -1.12 -1.13 -1.00; Ga 35: -0.74 1.80 0.26; Ga 33: 1.75 -1.08 0.21; O 108: 1.18 -1.45 -1.55; O 150: -2.21 0.93 -0.45; O 166: 0.89 -1.34 1.88; O 78: -0.40 1.47 2.08; O 97: 0.85 2.41 -0.46; Ga 41: -0.26 -0.23 2.78; O 156: 2.95 0.16 0.80; O 130: -0.58 -3.02 -0.10; O 82: -1.96 -0.99 2.35; Zn 67: -3.13 0.27 1.38; Zn 51: -1.95 -2.72 1.17; O 123: -2.98 -1.91 -0.42; O 85: -1.27 -1.44 -3.08; O 93: 2.38 -2.90 0.44; In 9: 0.83 -1.10 -3.64; O 133: -1.58 3.49 0.84; In 20: 1.37 2.74 -2.46", "about_this_form": ["This form came from a search for H on metal, which usually isn't the lowest at this charge: in r²SCAN a hydroxyl beside a metal–metal bond is often lower."], "atoms": [{"line": "O 1s of atom 93", "is": "the most changed O within 4 Å", "neighbours_(and_how_many_O_each_metal_has)": "Ga at 1.94 Å (4 O), In at 2.14 Å (5 O), In at 2.16 Å (6 O), In at 2.25 Å (6 O)", "from_the_defect_Å": 3.78, "in_the_perfect_film": "Ga at 1.90 Å (4 O), In at 2.13 Å (5 O), In at 2.19 Å (5 O), In at 2.29 Å (6 O)", "moved_from_there_Å": 0.14, "initial-state_shift_in_r²SCAN_eV": -0.38, "of_which_the_change_from_the_perfect_film_eV": -0.36, "shift_with_the_hole_eV": {"r²SCAN": -0.34, "LAK": -0.36, "HSE06": -0.35}}, {"line": "In 3d of atom 6", "is": "the nearest metal to an H on metal", "neighbours": "O at 2.10, 2.11, 2.16, 2.38 and 2.40 Å; H at 1.88 Å; nearest metal Zn at 2.82 Å", "from_the_defect_Å": 1.88, "in_the_perfect_film": "O at 2.10, 2.10, 2.12, 2.12 and 2.16 Å; nearest metal Zn at 2.81 Å", "moved_from_there_Å": 0.15, "initial-state_shift_in_r²SCAN_eV": 0.07, "of_which_the_change_from_the_perfect_film_eV": 0.33, "shift_with_the_hole_eV": {"r²SCAN": -0.09, "LAK": -0.09, "HSE06": -0.12}}], "other_atoms_within_4_Å": {"columns": "the atom (and its neighbours), its distance from the defect in Å, its initial-state shift in r²SCAN, and the change in that from the perfect film, in eV", "rows": ["Ga 35 (4 O and 1 H, was 4 O) 1.97 0.14 0.01", "Ga 33 (4 O and 1 H, was 4 O) 2.06 0.12 0.04", "O 108 (In3Ga, was In2Ga) 2.43 -0.06 -0.27", "O 150 (In2GaZn, was InGaZn) 2.44 0.10 -0.15", "O 166 (InGa2) 2.47 -0.33 -0.13", "O 78 (InGa2) 2.58 0.01 0.01", "O 97 (InGaZn) 2.60 0.04 -0.10", "Ga 41 (4 O) 2.80 -0.20 0.01", "O 156 (InGaZn) 3.06 -0.17 -0.05", "O 130 (In2Zn) 3.08 -1.09 -0.27", "O 82 (GaZn3) 3.21 0.48 0.01", "Zn 67 (4 O) 3.43 0.14 0.12", "Zn 51 (4 O) 3.55 -0.04 -0.07", "O 123 (In2Zn2) 3.57 -0.55 -0.01", "O 85 (In3Zn) 3.63 0.44 0.03", "In 9 (6 O) 3.90 0.19 -0.03", "O 133 (InGaZn2) 3.92 0.12 -0.24", "In 20 (6 O, was 5 O) 3.93 0.38 0.01"]}, "initial-state_shifts_in_r²SCAN_of_the_cell's_96_O": {"mean_change_from_the_perfect_film_of_the_12_within_4_Å_eV": -0.13, "greatest_eV": {"here": 0.78, "at_the_same_sites_in_the_perfect_film": 0.78}, "number_over_+0.8_eV": {"here": 0, "at_the_same_sites_in_the_perfect_film": 0}}, "rough_addition_to_the_shifts_beside_the_defect_if_it_were_alone,_with_no_background_or_free_carriers,_as_a_point_charge_in_the_film's_calculated_static_permittivity_eV": -0.2, "mean_seconds_for_one_hole_on_16_vCPUs,_with_the_last_two_starting_from_r²SCAN's_orbitals": {"the start in PBEsol": 290, "r²SCAN": 445, "LAK": 554, "HSE06": 3213}, "run_times": ["r²SCAN ground state, with core levels and field gradients, in VASP, 2 runs (168 to 169 atoms): 496 to 836 s each on 16 vCPUs (AMD EPYC).", "single points with a core hole in r²SCAN, then LAK, then HSE06, in VASP, 2 runs (169 atoms): 4,311 to 4,696 s each on 16 vCPUs (Intel Xeon).", "LAK ground state, with core levels and field gradients, in VASP (169 atoms): 895 s on 16 vCPUs (Intel Xeon).", "HSE06 ground state, with core levels and field gradients, in VASP (169 atoms): 3,399 s on 16 vCPUs (Intel Xeon)."]}